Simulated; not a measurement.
{"material": "TiCr₂ on InP(001)", "family": "metallic compounds on III–V and II–VI semiconductors", "design": {"semiconductor": "InP", "face": "(001)", "contact": "TiCr2"}, "name": "TiCr₂ on InP(001)", "semiconductor": "InP", "semiconductor_face": "(001)", "contact": "TiCr2", "contact_structure": "relaxed from COD 1525361", "contact_space_group": "P6_3/mmc", "spin": "none, so any magnetic order is left out", "terminating_element": null, "segregated_element": null, "method": "Periodic cells of alternating semiconductor and contact, each with two interfaces and its own orientation of the contact, which takes the strain. The learned potential PET-MAD chose each cell's endings and arrangement. Our DFT code then relaxed all but the semiconductor's middle in r²SCAN (PAW, 480 eV). A barrier joins r²SCAN's Fermi level to the bulk's HSE06 band edges through the electrostatic potential in that middle, with spin–orbit coupling in the valence edge. It and the interface energy are means of the cell's two interfaces. The interface energy is against the bulk semiconductor and the strained contact, whose strain energy is the learned potential's, at the chemical potentials given, which are in the middle of any range that is left free, and against the pure element for any added atoms. That with no reservoir has each cell at the potentials that favour it least, of those that the two crystals allow. A relaxation has settled once its forces are under 0.12 eV/Å and the next step promises under 0.03 eV, or once they are under 0.35 eV/Å and two steps have gained under 0.03 eV.", "check_against_measurements": {"summary": "This method failed its comparison with measurements on such contacts. Against 47 published barriers of cleanly laid contacts on III–V crystals, nearly all pure metals and two on an antimony-covered face, it was 0.30 eV off (root mean square), and 0.19 eV too low on average. The difference between two contacts on one crystal was 0.22 eV off, which is worse than the 0.17 eV of predicting none, though the difference between two semiconductors under one metal did beat that. These compounds, the ordered alloys and interface energies are unchecked. So these values are this method's, and aren't known to be a real contact's.", "properties": {}}, "notes": ["every interface is clean and at 0 K; the search lets the outer 3 to 4 Å of each crystal mix, which for a reactive metal can take up most or all of the contact, as that may be only 11 Å thick", "the search is short and can miss the lowest arrangement, and the barriers have no image lowering or band bending", "the k-mesh is shifted to leave out the zone's centre, so states at a band's very edge aren't sampled; a negative barrier means that the Fermi level lies in the band, and its size is rough", "VASP supplied the band edges' small steps from the k-mesh to the true extrema, and the spin–orbit shift"], "caution": "Some of these results are doubtful; see the notes after them.", "electron_barrier_eV": 0.32, "hole_barrier_eV": 1.01, "hse06_band_gap_eV": 1.34, "interface_energy_J_per_m2": 0.04, "interface_energy_with_no_reservoir_J_per_m2": 0.28, "values_are": "means over the cells", "cells_without_a_result": 0, "barrier_standard_error_eV": 0.31, "barrier_standard_error_is": "from the difference between a cell's two interfaces", "chemical_potentials_against_the_elements_eV": {"In": -0.38, "P": -0.38, "Ti": -0.12, "Cr": -0.06}, "cells": [{"contact_face": "(0001)", "contact_strains_percent": [3.2, -0.7], "area_angstrom2": 104.6, "formula": "Cr57In48P54Ti35", "electron_barrier_eV": 0.32, "hole_barrier_eV": 1.01, "interface_energy_J_per_m2": 0.04, "rough_electron_barriers_at_the_semiconductors_upper_and_lower_faces_from_the_field_in_its_middle_eV": [0.01, 0.64], "k_mesh": [4, 2, 1], "largest_force_eV_per_angstrom": 0.049, "relaxation_settled": true, "thickest_mixed_layer_angstrom": 1.9, "contact_atoms": 92, "contact_atoms_over_3.6_angstrom_from_the_semiconductors": 48, "structure_from_the_learned_potential": {"lattice_angstrom": [[-8.349, 0.0, 0.0], [-4.174, -12.523, 0.0], [0.575, -1.045, 35.87]], "species": ["Cr", "Cr", "Cr", "Cr", "Cr", "Cr", "Cr", "Cr", "Cr", "Cr", "Cr", "Cr", "Cr", "Cr", "Cr", "Ti", "Ti", "Ti", "Ti", "Ti", "P", "P", "Cr", "Cr", "Cr", "Cr", "Ti", "Ti", "Ti", "Ti", "P", "P", "P", "P", "Ti", "In", "In", "In", "In", "In", "In", "P", "P", "P", "P", "P", "P", "In", "In", "In", "In", "In", "In", "P", "P", "P", "P", "P", "P", "In", "In", "In", "In", "In", "In", "P", "P", "P", "P", "P", "P", "In", "In", "In", "In", "In", "In", "P", "P", "P", "P", "P", "P", "In", "In", "In", "In", "In", "In", "P", "P", "P", "P", "P", "P", "In", "In", "In", "In", "In", "In", "P", "P", "P", "P", "P", "P", "In", "In", "In", "In", "In", "In", "P", "P", "P", "P", "P", "P", "In", "In", "In", "In", "In", "In", "P", "P", "P", "Ti", "P", "Ti", "Ti", "Ti", "Ti", "Cr", "Cr", "Cr", "Cr", "Cr", "Cr", "Cr", "Cr", "Cr", "Cr", "Cr", "Cr", "Cr", "P", "P", "Ti", "Ti", "Ti", "Ti", "Ti", "Cr", "Cr", "Cr", "Cr", "Cr", "Ti", "Ti", "Ti", "Ti", "Ti", "Cr", "Cr", "Cr", "Cr", "Cr", "Cr", "Cr", "Cr", "Cr", "Cr", "Cr", "Cr", "Cr", "Cr", "Cr", "Ti", "Ti", "Ti", "Ti", "Ti", "Cr", "Cr", "Cr", "Cr", "Cr", "Ti", "Ti", "Ti", "Ti", "Ti"], "cartesian_positions_angstrom": [[-7.056, -4.732, -15.212], [-9.117, -3.479, -15.155], [-9.124, -5.996, -15.121], [-4.918, -3.471, -15.135], [-9.112, -8.538, -15.09], [-9.093, -11.001, -15.074], [-2.905, -7.25, -15.074], [-4.931, -6.012, -15.092], [-4.908, -1.036, -15.071], [-4.949, -8.472, -15.063], [-7.063, -9.76, -15.056], [-4.94, -11.022, -15.049], [-11.218, -12.249, -15.04], [-2.884, -2.241, -15.053], [-0.765, -0.94, -15.033], [-11.181, -9.708, -13.679], [-7.022, -2.252, -13.695], [-7.031, -12.297, -13.625], [-2.799, -4.752, -13.648], [-7.053, -7.205, -13.612], [-8.378, -4.678, -13.214], [-9.731, -12.287, -13.141], [-5.826, -4.8, -13.184], [-9.802, -7.129, -13.132], [-5.724, -9.78, -13.102], [-1.327, -2.313, -13.082], [-8.429, -9.799, -12.747], [-4.16, -12.146, -12.707], [-4.233, -2.421, -12.734], [-4.18, -7.2, -12.715], [-4.288, -4.696, -11.613], [-4.114, -9.618, -11.564], [-8.393, -7.716, -11.52], [-8.126, -1.68, -11.433], [-7.003, -3.804, -11.246], [-6.205, -6.68, -10.505], [-6.573, -10.57, -10.501], [-2.206, -6.301, -10.489], [-2.358, -2.06, -10.485], [-10.082, -10.159, -10.348], [-5.543, -1.568, -10.302], [-6.334, -4.351, -8.973], [-2.06, -4.183, -8.991], [-2.102, -0.036, -8.888], [-6.266, -8.567, -8.799], [-10.362, -12.235, -8.771], [-10.487, -8.215, -8.74], [-8.354, -8.293, -7.363], [-8.389, -4.188, -7.432], [-4.208, -8.394, -7.323], [-4.159, -4.234, -7.494], [-4.107, 0.055, -7.299], [-0.008, -0.01, -7.432], [-8.344, -6.223, -5.884], [-8.34, -2.098, -5.943], [-4.186, -6.259, -5.908], [-4.182, -2.13, -5.955], [-8.339, -10.382, -5.863], [-4.175, -10.489, -5.881], [-6.262, -10.436, -4.428], [-6.262, -6.262, -4.428], [-10.436, -10.436, -4.428], [-2.087, -6.262, -4.428], [-2.087, -2.087, -4.428], [-6.262, -2.087, -4.428], [-6.262, -8.349, -2.952], [-6.262, -4.174, -2.952], [-10.436, -8.349, -2.952], [-2.087, -4.174, -2.952], [-6.262, -12.524, -2.952], [-10.436, -12.524, -2.952], [0.0, 0.0, -1.476], [-4.174, -8.349, -1.476], [-4.174, 0.0, -1.476], [-8.349, -8.349, -1.476], [-8.349, -4.174, -1.476], [-4.174, -4.174, -1.476], [-4.174, -10.436, 0.0], [-4.174, -6.262, 0.0], [-8.349, -10.436, 0.0], [-8.349, -6.262, 0.0], [-8.349, -2.087, 0.0], [-4.174, -2.087, 0.0], [-6.262, -2.087, 1.476], [-10.436, -10.436, 1.476], [-2.087, -2.087, 1.476], [-6.262, -10.436, 1.476], [-6.262, -6.262, 1.476], [-2.087, -6.262, 1.476], [-10.436, -12.524, 2.952], [-10.436, -8.349, 2.952], [-6.262, -12.524, 2.952], [-6.262, -8.349, 2.952], [-6.262, -4.174, 2.952], [-2.087, -4.174, 2.952], [-4.174, -4.174, 4.428], [-4.174, 0.0, 4.428], [-8.349, -4.174, 4.428], [0.0, 0.0, 4.428], [-4.174, -8.349, 4.428], [-8.349, -8.349, 4.428], [-4.199, -2.08, 5.882], [-8.225, -10.446, 5.957], [-8.4, -2.091, 5.888], [-4.276, -10.444, 5.93], [-4.239, -6.262, 5.899], [-8.227, -6.254, 5.95], [-2.074, -6.252, 7.188], [-2.132, -2.106, 7.367], [-6.189, -6.215, 7.609], [-6.306, -2.076, 7.311], [-10.432, -10.43, 7.17], [-6.229, -10.479, 7.685], [-10.533, -8.35, 8.622], [-2.246, -4.298, 8.817], [-10.532, -12.414, 8.776], [-6.22, -4.0, 8.925], [-1.97, -0.197, 9.04], [-6.25, -8.318, 9.129], [-4.367, -0.423, 10.157], [-3.941, -3.268, 10.418], [-3.903, -8.335, 10.476], [-9.192, -3.27, 10.616], [-9.121, -8.249, 10.635], [-7.624, -1.04, 10.646], [-7.921, -10.584, 11.236], [-8.072, -5.816, 11.238], [-4.806, -10.872, 11.255], [-6.513, -3.9, 11.322], [-4.916, -5.849, 11.263], [-2.018, -0.592, 11.627], [-6.481, -8.324, 11.66], [-2.33, -5.671, 11.608], [-10.584, -10.939, 11.655], [-4.395, -1.96, 12.836], [-2.384, -3.221, 12.946], [-8.443, -12.022, 12.98], [-10.691, -8.285, 12.992], [-6.4, -10.764, 13.009], [-4.224, -12.215, 13.009], [-6.514, -5.856, 13.032], [-4.339, -4.421, 13.006], [-8.629, -4.457, 13.05], [-4.297, -9.518, 13.064], [-4.316, -7.089, 13.087], [-8.603, -7.06, 13.097], [-8.594, -9.487, 13.117], [-6.3, -0.498, 13.221], [-8.791, -1.985, 13.322], [-6.477, -3.27, 14.375], [-2.299, -5.766, 14.498], [-2.317, -0.74, 14.512], [-6.444, -8.292, 14.524], [-10.586, -10.778, 14.534], [-9.237, -8.282, 15.007], [-5.069, -5.767, 14.917], [-9.293, -3.313, 15.04], [-4.976, -0.771, 14.996], [-5.017, -10.811, 14.933], [-7.843, -5.775, 15.45], [-3.687, -3.257, 15.405], [-7.803, -0.777, 15.431], [-7.791, -10.785, 15.463], [-3.645, -8.296, 15.454], [-1.607, -4.568, 16.927], [-5.754, -2.047, 16.892], [-5.738, -12.07, 16.917], [-9.923, -9.569, 16.938], [-5.758, -7.055, 16.901], [-3.655, -5.775, 16.893], [-7.798, -3.277, 16.91], [-3.612, -0.773, 16.938], [-11.972, -10.802, 16.918], [-7.781, -8.289, 16.934], [-9.934, -7.021, 16.918], [-5.773, -4.487, 16.86], [-1.588, -2.006, 16.94], [-9.91, -12.02, 16.935], [-5.741, -9.526, 16.922], [-7.828, -5.78, 18.366], [-3.658, -3.276, 18.357], [-7.828, -0.771, 18.387], [-7.812, -10.803, 18.393], [-3.656, -8.296, 18.392], [-9.228, -8.298, 18.86], [-5.052, -5.779, 18.812], [-9.234, -3.269, 18.865], [-5.06, -0.777, 18.876], [-5.048, -10.803, 18.865], [-2.288, -5.784, 19.302], [-6.452, -3.256, 19.281], [-2.277, -0.787, 19.335], [-10.63, -10.805, 19.325], [-6.454, -8.3, 19.318]]}, "structure_relaxed_in_r2scan": {"lattice_angstrom": [[-8.349, 0.0, 0.0], [-4.174, -12.523, 0.0], [0.608, -0.986, 35.837]], "species": ["Cr", "Cr", "Cr", "Cr", "Cr", "Cr", "Cr", "Cr", "Cr", "Cr", "Cr", "Cr", "Cr", "Cr", "Cr", "Ti", "Ti", "Ti", "Ti", "Ti", "P", "P", "Cr", "Cr", "Cr", "Cr", "Ti", "Ti", "Ti", "Ti", "P", "P", "P", "P", "Ti", "In", "In", "In", "In", "In", "In", "P", "P", "P", "P", "P", "P", "In", "In", "In", "In", "In", "In", "P", "P", "P", "P", "P", "P", "In", "In", "In", "In", "In", "In", "P", "P", "P", "P", "P", "P", "In", "In", "In", "In", "In", "In", "P", "P", "P", "P", "P", "P", "In", "In", "In", "In", "In", "In", "P", "P", "P", "P", "P", "P", "In", "In", "In", "In", "In", "In", "P", "P", "P", "P", "P", "P", "In", "In", "In", "In", "In", "In", "P", "P", "P", "P", "P", "P", "In", "In", "In", "In", "In", "In", "P", "P", "P", "Ti", "P", "Ti", "Ti", "Ti", "Ti", "Cr", "Cr", "Cr", "Cr", "Cr", "Cr", "Cr", "Cr", "Cr", "Cr", "Cr", "Cr", "Cr", "P", "P", "Ti", "Ti", "Ti", "Ti", "Ti", "Cr", "Cr", "Cr", "Cr", "Cr", "Ti", "Ti", "Ti", "Ti", "Ti", "Cr", "Cr", "Cr", "Cr", "Cr", "Cr", "Cr", "Cr", "Cr", "Cr", "Cr", "Cr", "Cr", "Cr", "Cr", "Ti", "Ti", "Ti", "Ti", "Ti", "Cr", "Cr", "Cr", "Cr", "Cr", "Ti", "Ti", "Ti", "Ti", "Ti"], "cartesian_positions_angstrom": [[-7.021, -4.79, -15.148], [-9.122, -3.578, -15.117], [-9.07, -6.103, -15.096], [-4.914, -3.563, -15.077], [-9.099, -8.621, -15.063], [-9.066, -11.071, -15.041], [-2.882, -7.343, -15.047], [-4.895, -6.095, -15.044], [-4.888, -1.136, -15.053], [-4.93, -8.557, -15.051], [-7.036, -9.83, -15.051], [-4.903, -11.077, -15.042], [-11.2, -12.312, -15.008], [-2.857, -2.335, -15.035], [-0.767, -1.014, -15.005], [-11.175, -9.755, -13.65], [-7.055, -2.325, -13.685], [-7.014, -12.365, -13.612], [-2.773, -4.839, -13.618], [-7.027, -7.297, -13.612], [-8.39, -4.786, -13.165], [-9.664, -12.411, -13.132], [-5.794, -4.94, -13.162], [-9.788, -7.184, -13.152], [-5.739, -9.854, -13.102], [-1.362, -2.244, -13.126], [-8.429, -9.847, -12.786], [-4.199, -12.19, -12.766], [-4.241, -2.477, -12.76], [-4.206, -7.312, -12.722], [-4.262, -4.678, -11.56], [-4.134, -9.673, -11.544], [-8.393, -7.803, -11.499], [-8.163, -1.724, -11.442], [-6.824, -3.774, -11.231], [-6.296, -6.623, -10.496], [-6.625, -10.531, -10.494], [-2.18, -6.288, -10.518], [-2.37, -2.054, -10.488], [-10.078, -10.129, -10.375], [-5.596, -1.403, -10.444], [-6.342, -4.338, -8.933], [-2.068, -4.176, -8.986], [-2.121, -0.014, -8.898], [-6.251, -8.522, -8.803], [-10.349, -12.185, -8.776], [-10.474, -8.191, -8.747], [-8.343, -8.273, -7.363], [-8.405, -4.17, -7.415], [-4.19, -8.391, -7.325], [-4.161, -4.251, -7.488], [-4.11, 0.05, -7.297], [-0.014, 0.006, -7.455], [-8.348, -6.214, -5.872], [-8.343, -2.074, -5.938], [-4.184, -6.263, -5.895], [-4.183, -2.136, -5.949], [-8.34, -10.375, -5.864], [-4.175, -10.483, -5.882], [-6.262, -10.436, -4.428], [-6.262, -6.262, -4.428], [-10.436, -10.436, -4.428], [-2.087, -6.262, -4.428], [-2.087, -2.087, -4.428], [-6.262, -2.087, -4.428], [-6.262, -8.349, -2.952], [-6.262, -4.174, -2.952], [-10.436, -8.349, -2.952], [-2.087, -4.174, -2.952], [-6.262, -12.524, -2.952], [-10.436, -12.524, -2.952], [0.0, 0.0, -1.476], [-4.174, -8.349, -1.476], [-4.174, 0.0, -1.476], [-8.349, -8.349, -1.476], [-8.349, -4.174, -1.476], [-4.174, -4.174, -1.476], [-4.174, -10.436, 0.0], [-4.174, -6.262, 0.0], [-8.349, -10.436, 0.0], [-8.349, -6.262, 0.0], [-8.349, -2.087, 0.0], [-4.174, -2.087, 0.0], [-6.262, -2.087, 1.476], [-10.436, -10.436, 1.476], [-2.087, -2.087, 1.476], [-6.262, -10.436, 1.476], [-6.262, -6.262, 1.476], [-2.087, -6.262, 1.476], [-10.436, -12.524, 2.952], [-10.436, -8.349, 2.952], [-6.262, -12.524, 2.952], [-6.262, -8.349, 2.952], [-6.262, -4.174, 2.952], [-2.087, -4.174, 2.952], [-4.174, -4.174, 4.428], [-4.174, 0.0, 4.428], [-8.349, -4.174, 4.428], [0.0, 0.0, 4.428], [-4.174, -8.349, 4.428], [-8.349, -8.349, 4.428], [-4.174, -2.086, 5.872], [-8.263, -10.436, 5.931], [-8.379, -2.088, 5.891], [-4.313, -10.443, 5.95], [-4.279, -6.257, 5.919], [-8.246, -6.252, 5.938], [-2.096, -6.231, 7.186], [-2.115, -2.11, 7.363], [-6.248, -6.194, 7.639], [-6.269, -2.117, 7.298], [-10.456, -10.385, 7.174], [-6.316, -10.416, 7.679], [-10.483, -8.321, 8.634], [-2.116, -4.263, 8.798], [-10.434, -12.446, 8.692], [-6.216, -3.982, 8.982], [-2.205, -0.153, 8.997], [-6.301, -8.294, 9.167], [-4.566, -0.605, 10.375], [-3.718, -3.366, 10.523], [-3.712, -8.317, 10.579], [-8.946, -3.247, 10.577], [-8.945, -8.27, 10.596], [-8.14, -0.551, 10.162], [-7.846, -10.701, 11.255], [-7.923, -5.8, 11.273], [-4.819, -10.744, 11.307], [-6.328, -3.854, 11.393], [-4.807, -5.891, 11.278], [-2.083, -0.742, 11.69], [-6.318, -8.458, 11.667], [-2.166, -5.707, 11.674], [-10.498, -10.874, 11.753], [-4.386, -2.037, 12.857], [-2.27, -3.28, 12.963], [-8.399, -12.085, 13.038], [-10.528, -8.319, 13.023], [-6.358, -10.839, 13.108], [-4.198, -12.253, 12.986], [-6.381, -5.879, 13.077], [-4.231, -4.474, 13.052], [-8.505, -4.455, 13.056], [-4.163, -9.54, 13.152], [-4.224, -7.122, 13.127], [-8.458, -7.094, 13.097], [-8.479, -9.517, 13.108], [-6.28, -0.587, 13.152], [-8.712, -2.004, 13.292], [-6.38, -3.332, 14.418], [-2.172, -5.794, 14.502], [-2.247, -0.774, 14.526], [-6.358, -8.334, 14.539], [-10.516, -10.849, 14.542], [-9.141, -8.32, 15.025], [-4.959, -5.809, 14.946], [-9.187, -3.318, 15.064], [-4.95, -0.833, 14.989], [-4.949, -10.849, 14.933], [-7.76, -5.81, 15.455], [-3.592, -3.29, 15.411], [-7.751, -0.812, 15.464], [-7.75, -10.833, 15.477], [-3.557, -8.33, 15.47], [-1.529, -4.578, 16.937], [-5.696, -2.09, 16.91], [-5.674, -12.11, 16.928], [-9.866, -9.617, 16.928], [-5.684, -7.084, 16.909], [-3.556, -5.813, 16.897], [-7.711, -3.307, 16.933], [-3.562, -0.813, 16.937], [-11.903, -10.848, 16.907], [-7.712, -8.32, 16.925], [-9.865, -7.05, 16.929], [-5.692, -4.53, 16.882], [-1.528, -2.026, 16.948], [-9.855, -12.07, 16.934], [-5.681, -9.563, 16.932], [-7.766, -5.818, 18.376], [-3.602, -3.304, 18.374], [-7.769, -0.802, 18.392], [-7.758, -10.842, 18.388], [-3.594, -8.326, 18.384], [-9.166, -8.333, 18.861], [-4.971, -5.814, 18.831], [-9.165, -3.297, 18.866], [-4.998, -0.81, 18.907], [-4.984, -10.829, 18.858], [-2.212, -5.827, 19.321], [-6.386, -3.288, 19.321], [-2.226, -0.809, 19.342], [-10.56, -10.84, 19.327], [-6.38, -8.317, 19.317]]}}], "notes_on_the_results": {"notes": ["in cell 1 the two interfaces together are rich in the semiconductor's anions, as the search could choose among a face's endings and add atoms; a real contact with fewer to draw on could have another barrier", "at electron barriers under 0.09 eV the Fermi level is inside r²SCAN's own conduction band, whose electrons may hold the barrier up", "in its cell the two crystals have mixed, so the interface isn't abrupt: the barrier there is that of the mixed layer found, and not of the contact's own crystal and face, and the interface energy includes the heat of that reaction, as far as this thin cell and short search let it go", "the search could add or remove atoms at the chemical potentials given, as if from a reservoir, and the interface energy includes what that gained; had the two crystals been their only source, with pure elements left over, the same cells would give 0.28 J/m², or less if those elements reacted in turn"]}, "run_times": ["structure search with the learned potential PET-MAD (194 atoms): 1,433 s on 16 vCPUs (AMD EPYC).", "r²SCAN relaxation in our DFT code (194 atoms): 1,110 s on 16 vCPUs (AMD EPYC).", "r²SCAN single point in our DFT code (194 atoms): 388 s on 60 vCPUs (AMD EPYC)."]}